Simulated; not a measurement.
{"formula": "U3Ga5", "space_group": "Cmcm", "property": "relaxed structure and formation energy", "method": {"name": "r²SCAN", "program": "dft", "known_error": "On compounds of Pa to Cm in our tests, with or without rVV10, it missed over 50 measured formation enthalpies by 0.07 to 0.08 eV per atom and 147 volumes by 2.2% on average. Its competing phases and elements may have used any of our builds. Put on one zero, their energies agreed within 0.13 meV per atom in nine of ten, but about one magnetic run in fifty ended in another state."}, "notes": ["DFT took every step of the relaxation. No distortion of lower symmetry was looked for, except any that an order of spins or orbitals brings, so the crystal may be unstable against one.", "The values with spin–orbit coupling rest on a further run, with no atom moved and the spins started along c. All the others leave it out. With Pa to Cm we haven't tested the coupling's effect on the formation energy against measurement, and it can differ much between functionals and between programs.", "The hull is built from a list of measured and predicted phases of these elements, in the same method. Most of those were relaxed by a learned potential and then loosely by DFT, which in a few left the potential's cell as it was.", "In our tests the cohesive energies of Th to Cm missed by up to 1 eV per atom.", "The states at the Fermi level are averaged over about 0.1 eV.", "A label such as U1 counts that element's sites, in the structure's order.", "A partly filled 5f shell has several states in r²SCAN, and a calculation can end in one that is up to 0.1 eV per atom above the lowest, with another gap and another ranking of the magnetic orders. In our tests, r²SCAN's volumes for metals with moments on uranium ran from 4% too small to 7% too large.", "The moments on uranium are the spins alone, without the orbital moment, which opposes the spin and is usually as large or larger. The real moments on uranium, and their order, may be quite different, and in many such metals they vanish.", "Uranium has no stable isotope, so this crystal is radioactive.", "DFT can miss strong correlation in the 5f bands of uranium, so the real states at the Fermi level may be quite different.", "r²SCAN can give a metal moments that are too large, or that the real one lacks, and can choose the wrong order."], "caution": "Some of these results are doubtful; see the notes after them.", "structure": {"cell": {"a": 9.383, "b": 7.833, "c": 9.319}, "sites": [["U", "4c", 0, 0.1131, 0.25], ["U", "8e", 0.2816, 0, 0], ["Ga", "4c", 0, 0.5103, 0.25], ["Ga", "8f", 0, 0.2168, 0.5574], ["Ga", "8g", 0.2068, 0.7699, 0.25]], "relaxed_in": "r²SCAN", "before_relaxation": {"source": "a calculated one from the Materials Project", "left_out_as_compressed": true, "compared_with": "the relaxed cell, which is over 3% larger"}}, "values": {"formation_energy_eV_per_atom": -0.329, "energy_above_hull_meV_per_atom": 34, "cohesive_energy_eV_per_atom": 4.15, "band_gap_eV": 0.0, "states_at_fermi_level_per_eV_per_atom": 0.67, "unenhanced_sommerfeld_coefficient_mJ_per_K2_per_mol_of_atoms": 1.58, "density_g_per_cm3": 10.31, "volume_Å3_per_atom": 21.4, "magnetic_order": "antiferromagnetic", "kind_of_order_is_decided_in_this_method": true, "net_moment_μB_per_formula_unit": 0.0, "formation_energy_with_spin_orbit_eV_per_atom": -0.329, "band_gap_with_spin_orbit_eV": 0.0, "states_at_fermi_level_with_spin_orbit_per_eV_per_atom": 0.8, "dimensions_of_bonding": 3, "is_polar": false, "nearest_neighbours_Å": {"Ga–Ga": 2.65, "U–Ga": 2.98}, "neighbours": {"U1": "9 Ga at 2.98 to 3.32 Å and 4 U at 3.63 Å", "U2": "10 Ga at 3.03 to 3.19 Å and 2 U at 3.63 Å", "Ga1": "6 Ga (2 at 2.79, 2 at 2.81 and 2 at 3.33 Å) and 5 U (4 at 3.10 and 1 at 3.11 Å)", "Ga2": "3 Ga (2 at 2.65 and 1 at 2.79 Å) and 6 U at 2.98 to 3.19 Å", "Ga3": "4 Ga (2 at 2.65, 1 at 2.81 and 1 at 3.33 Å) and 6 U at 3.01 to 3.32 Å"}, "lowest_mixture_of_other_formulas": [{"formula": "UGa2", "space_group": "P6/mmm", "share_of_atoms": 0.938, "formation_energy_eV_per_atom": -0.388, "structure_is_from": "the Materials Project"}, {"formula": "U", "share_of_atoms": 0.062}], "energy_above_that_mixture_meV_per_atom": 34}, "measured": ["Measured: density 10.726 g/cm³ (Pu3Pd5 type, nearly single-phase sample).", "Measured: volume 20.88 Å³/atom (diffraction)."], "notes_on_the_results": {"notes": ["Started from a learned potential's guess instead, DFT relaxes the crystal into another form, which isn't clearly lower.", "The formation energy is relative to α-U and α-Ga.", "Learned potentials relaxed some other structures of this formula and put them higher, and DFT didn't calculate them. The nearest is in space group Cmmm, and is estimated to lie about 85 meV per atom higher.", "The relaxed crystal is itself among the listed phases, and the Materials Project or the COD lists a sample in its space group."]}, "run_times": {"relaxation_and_ground_state": ["r²SCAN single point, 3 runs (16 atoms): from 20 s (150 k-points, light settings) to 35 s (32 k-points, spin-polarised) on 4 vCPUs (AMD EPYC), summing to 76 s.", "r²SCAN single point, 30 runs (spin-polarised): from 12 s (16 atoms, 150 k-points, light settings) to 2.8 min (16 atoms, 144 k-points, light settings) on 16 vCPUs (AMD EPYC), summing to 22 min.", "r²SCAN relaxation, 12 runs: from 2.4 min (16 atoms, 128 k-points, 9 steps) to 35 min (32 atoms, 72 k-points, spin-polarised, 12 steps) on 16 vCPUs (AMD EPYC), summing to 2.0 h.", "r²SCAN relaxation (32 atoms, 72 k-points, spin-polarised, 8 steps): 65 min on 32 vCPUs (AMD EPYC).", "r²SCAN single point (16 atoms, 32 k-points, spin-polarised): 9.0 min on 4 vCPUs (AMD EPYC).", "r²SCAN single point, 17 runs (spin-polarised): from 65 s (16 atoms, 144 k-points, light settings) to 12 min (32 atoms, 72 k-points, light settings) on 16 vCPUs, summing to 65 min.", "r²SCAN single point, 2 runs (32 atoms, 96 k-points, spin-polarised, light settings): 4.8 to 8.3 min each on 32 vCPUs (AMD EPYC).", "r²SCAN relaxation, with its SCF unconverged (32 atoms, 72 k-points, spin-polarised): 6.7 min on 16 vCPUs (AMD EPYC).", "r²SCAN single point with band energies (32 atoms, 128 k-points, bands at 93 k-points, spin-polarised): 7.1 min on 16 vCPUs (AMD EPYC).", "r²SCAN single point with density of states (32 atoms, 36 k-points, 288-point k-mesh for the density of states, spin-polarised): 2.5 min on 16 vCPUs (AMD EPYC).", "r²SCAN+SOC single point with density of states (32 atoms, 36 k-points, 288-point k-mesh for the density of states): 6.4 min on 16 vCPUs (AMD EPYC).", "Together these used 103 vCPU-hours."]}}